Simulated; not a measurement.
{"formula": "KCa2NpBr8", "space_group": "P2/m", "property": "magnetic ground state among collinear orders", "method": {"name": "r²SCAN+rVV10", "program": "dft", "known_error": "On compounds of Ce, Yb and the actinides in our tests, it told rightly whether a magnet has a net moment or is an antiferromagnet in 29 of 41, and gave moments to 30 of 43 that have no magnetic order."}, "notes": ["The moments are spins alone, and a site's is that within a sphere whose radius is about 0.4 of its atom's shortest bond.", "A partly filled 5f shell has several states in r²SCAN, and a calculation can end in one that is up to 0.1 eV per atom above the lowest, with another gap and another ranking of the magnetic orders.", "The moments on neptunium are the spins alone, without the orbital moment, which opposes the spin and is usually as large or larger. The real moments on neptunium, and their order, may be quite different, or they may vanish.", "r²SCAN puts the filled 5f levels of neptunium too high and the empty ones too low, so the real gap may be much wider than r²SCAN's, as it was by 1.5 to 2 eV in our tests of three dioxides."], "caution": "Some of these results are doubtful; see the notes after them.", "structure": {"cell": {"a": 6.709, "b": 8.861, "c": 6.966, "beta": 90.25}, "sites": [["K", "1a", 0, 0, 0], ["Ca", "2l", 0.5, 0.2438, 0.5], ["Np", "1b", 0, 0.5, 0], ["Br", "2m", 0.2625, 0, 0.6321], ["Br", "2n", 0.2571, 0.5, 0.656], ["Br", "4o", 0.2598, 0.2733, 0.1567]], "relaxed_in": "r²SCAN+rVV10", "starting_structure": "a calculated one from the Alexandria database"}, "values": {"magnetic_order": "antiferromagnetic", "kind_of_order_is_decided_in_this_method": false, "net_moment_μB_per_formula_unit": 0.0, "site_moments_μB": {"Np": [3.76, -3.76]}, "list_of_orders": [{"order": "the ground state's order (spins opposed in all of the Np–Np pairs at 6.63 Å, all at 7.01 Å and none at 8.91 Å)", "energy_meV_per_magnetic_atom": -22}, {"order": "spins opposed in all of the Np–Np pairs at 6.63 Å, all at 7.01 Å and all at 8.91 Å", "energy_meV_per_magnetic_atom": -22}, {"order": "spins opposed in none of the Np–Np pairs at 6.63 Å, all at 7.01 Å and all at 8.91 Å", "energy_meV_per_magnetic_atom": -21}, {"order": "spins opposed in none of the Np–Np pairs at 6.63 Å, all at 7.01 Å and none at 8.91 Å", "energy_meV_per_magnetic_atom": -21}, {"order": "parallel spins", "energy_meV_per_magnetic_atom": 0}]}, "ground_state": {"method": "r²SCAN+rVV10", "program": "dft", "energy_above_hull_meV_per_atom": 65}, "notes_on_the_results": {"notes": ["By their coarse meshes of k-points, the list's energies can be several meV off.", "The magnetic order is undecided, since the states that were compared may fill their orbitals differently. The values are for the one that ends lowest. Spins are opposed in all of the Np–Np pairs at 6.71 Å and in all at 6.97 Å. The spins form alternating (1 0 −1) layers, 4.8 Å apart. With its spins parallel, the net moment is 4.00 μB per formula unit, which counts the spin outside the spheres too.", "This is the lowest state found from eight collinear starts. The list's distances and energies, per Np, are from rougher runs with fewer k-points, on the structure relaxed from parallel spins. With the two compared states relaxed and with the full k-points, this state lies 38 meV per Np below parallel spins. The list leaves out further states, from −21 up.", "Started afresh as the opposed orders were, parallel spins lie at −20 meV per Np too, with another filling of the orbitals. So the differences from parallel spins in the list aren't couplings of the spins, and the order is in doubt.", "Its bands and formation energy have no values with spin–orbit coupling, since the further runs for that didn't find the crystal's gap again, even without the coupling.", "The sizes of their spin moments in μB with the coupling, and in brackets without it, are: Np 3.63 (3.75)."]}}